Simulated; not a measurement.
{"formula": "NaErS2", "space_group": "R-3m", "property": "phonon spectrum", "method": {"name": "harmonic phonons by finite displacements in r²SCAN", "program": "Our DFT code for the forces and phonopy 4.13 for the interpolation, with our own scripts for the force constants and sums", "known_error": "In our tests of r²SCAN on insulators without moments, the highest optical frequency at Γ, without any longitudinal shift, was typically 1.3% from the measured one (91 crystals) and the entropy at 298 K 1.2% (62), with nine in ten within about 6 and 4%, but one soft polar mode was 30% too low."}, "notes": ["The force constants are from frozen waves at 8 distinct wavevectors, on a superlattice that is at least 15 Å across.", "The LO–TO splitting is from Born charges and ε∞ found by perturbation theory in our DFT code with r²SCAN.", "The optical frequencies at Γ are without the shift of the longitudinal modes.", "The sums over the modes are given whether or not the crystal survives to each temperature, and leave out anharmonicity and thermal expansion.", "The sums also lack the part of the 4f electrons that are held in the core.", "An instability between the calculated wavevectors could be missed, as could a weak one to a uniform strain.", "The Debye temperature is that of a Debye spectrum with the same mean frequency, and can lie far from the usual one, which rests on the sound waves.", "The dispersion's lines are in the reciprocal axes of the conventional cell, and run from Γ up to the wave that doubles the primitive cell. A point with * is interpolated, which is least sure for the lowest branches, and can make a real mode imaginary. At ζ = 0 the longitudinal modes have their shift for that direction.", "Wavevectors q are in the reciprocal axes of the conventional cell.", "Our tests of these vibrations against measurement had no crystal with a partly filled 4f shell in the core.", "The remaining notes are on the crystal's structure and ground state.", "Er is calculated as trivalent, with its 4f electrons held in the core, so their moment and levels are left out. Its PAW file is pslibrary's, regenerated with an added f projector that was set by agreement with VASP.", "The gap in r²SCAN is usually too narrow, but the 4f levels that are left out, above all Pr's and Tb's, can really lie inside a wide gap, and make the real one narrower still."], "caution": "The crystal's structure or ground state is in some doubt; see the notes after the results.", "structure": {"cell": {"a": 3.931, "c": 19.821}, "sites": [["Na", "3a", 0, 0, 0], ["Er", "3b", 0, 0, 0.5], ["S", "6c", 0, 0, 0.2421]], "relaxed_in": "r²SCAN", "starting_structure": "a measured one from the Crystallography Open Database"}, "values": {"has_imaginary_modes": false, "highest_frequency_cm-1": 314, "optical_frequencies_at_gamma_cm-1": [122, 122, 187, 190, 190, 222, 222, 246, 286], "highest_longitudinal_frequency_at_gamma_cm-1": 314, "frequencies_at_zone_boundary_cm-1": {"q = (0, 0, 3/2)": [41, 41, 69, 119, 119, 183, 183, 192, 227, 227, 301, 302], "q = (0, 1/2, 1)": [73, 83, 119, 130, 160, 191, 217, 219, 221, 234, 260, 292], "q = (1/2, 0, 1/2)": [80, 84, 130, 140, 161, 171, 210, 226, 237, 237, 252, 292]}, "dispersion_cm-1": {"(ζ, 0, 0)": {"ζ = 0": [0, 0, 0, 122, 123, 187, 190, 222, 222, 246, 286, 314], "ζ = 3/8*": [78, 80, 125, 129, 163, 168, 205, 220, 227, 251, 256, 297], "ζ = 3/4": [58, 64, 97, 126, 151, 178, 204, 220, 222, 245, 274, 288], "ζ = 9/8*": [49, 53, 68, 120, 129, 184, 188, 221, 223, 227, 288, 302], "ζ = 3/2": [73, 83, 119, 130, 160, 191, 217, 219, 221, 234, 260, 292]}, "(ζ, ζ, 0)": {"ζ = 0": [0, 0, 0, 122, 123, 187, 190, 222, 222, 246, 286, 314], "ζ = 1/6*": [65, 75, 108, 132, 148, 171, 207, 219, 227, 250, 266, 299], "ζ = 1/4": [78, 99, 120, 143, 162, 169, 216, 226, 238, 250, 252, 286], "ζ = 1/3*": [78, 117, 117, 159, 161, 162, 222, 226, 231, 252, 254, 283], "ζ = 1/2": [73, 83, 119, 130, 160, 191, 217, 219, 221, 234, 260, 292]}, "(0, 0, ζ)": {"ζ = 0": [0, 0, 0, 122, 122, 190, 190, 214, 222, 222, 286, 310], "ζ = 3/8*": [16, 16, 25, 121, 121, 189, 189, 211, 223, 223, 288, 310], "ζ = 3/4*": [29, 29, 47, 120, 120, 187, 187, 203, 225, 225, 293, 308], "ζ = 9/8*": [38, 38, 63, 119, 119, 185, 185, 195, 226, 226, 298, 305], "ζ = 3/2": [41, 41, 69, 119, 119, 183, 183, 192, 227, 227, 301, 302]}}, "density_of_states": {"bin_width_cm-1": 20, "percent_of_modes": [0, 1, 3, 10, 5, 5, 10, 5, 11, 3, 10, 17, 9, 4, 8, 1]}, "mean_frequency_cm-1": 181, "mean_frequency_by_element_cm-1": {"Na": 154, "Er": 108, "S": 232}, "debye_temperature_of_the_mean_frequency_K": 348, "widest_gap_cm-1": 0, "zero_point_energy_meV_per_atom": 33.7, "vibrational_free_energy_meV_per_atom": {"50 K": 33, "100 K": 30, "200 K": 13, "298 K": -15, "600 K": -143, "1000 K": -372}, "vibrational_entropy_J_per_K_mol_atoms": {"50 K": 2.9, "100 K": 10.0, "200 K": 22.7, "298 K": 31.7, "600 K": 48.4, "1000 K": 61.0}, "isochoric_heat_capacity_J_per_K_mol_atoms": {"50 K": 6.1, "100 K": 14.7, "200 K": 21.4, "298 K": 23.2, "600 K": 24.5, "1000 K": 24.8}, "isochoric_specific_heat_at_298_K_J_per_g_K": 0.365, "mean_on_site_force_constant_N_per_m": {"Na": 34, "Er": 146, "S": 106}, "rms_displacement_along_one_axis_at_298_K_Å": {"Na": 0.128, "Er": 0.083, "S": 0.087}, "rms_displacement_along_one_axis_at_0_K_Å": {"Na": 0.071, "Er": 0.034, "S": 0.05}, "rms_displacement_by_axis_at_298_K_Å": {"Na": {"c": 0.119, "perpendicular to c": 0.132}, "Er": {"c": 0.095, "perpendicular to c": 0.077}, "S": {"c": 0.091, "perpendicular to c": 0.085}}}, "ground_state": {"method": "r²SCAN", "program": "our DFT code", "energy_above_hull_meV_per_atom": 0, "magnetic_order_without_4f_moments": "none"}, "notes_on_the_results": {"notes": ["The zone's boundary is listed only where a wave doubles the cell. The softest mode there has 80% of its kinetic energy on Er and 20% on S, and moves the atoms mostly perpendicular to c. Er moves furthest.", "The spectrum has no gap wider than 6 cm⁻¹.", "The remaining notes are on the crystal's structure and ground state.", "Learned potentials relaxed some other structures of this formula and put them higher, and DFT didn't calculate them, so one may still be lower."]}, "run_times": {"this_property": ["Our DFT code, r²SCAN single point, 19 runs: from 7 s (4 atoms, 256 k-points) to 33 s (8 atoms, 128 k-points) on 4 vCPUs (AMD EPYC), summing to 6.9 min.", "Our DFT code, r²SCAN single point, 15 runs (16 atoms, 64 k-points): 14 to 28 s each on 16 vCPUs (AMD EPYC), summing to 4.7 min.", "Our DFT code, r²SCAN DFPT permittivity and Born charges with their ground state (4 atoms, 108 k-points, 256-point k-mesh for the field's response in a reduced basis, 400-point k-mesh for the sum of the electric susceptibility): 55 s on 4 vCPUs (AMD EPYC).", "phonopy, phonon spectrum and thermal properties from given force constants (4 atoms): 2 s on 4 vCPUs (AMD EPYC).", "phonopy, phonon density of states from given force constants (4 atoms): 2 s on 4 vCPUs (AMD EPYC).", "phonopy, phonon dispersion from given force constants (4 atoms): 2 s on 4 vCPUs (AMD EPYC).", "Together these used 1.8 vCPU-hours."]}}